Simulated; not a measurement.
{"formula": "YMgAlS4", "space_group": "Imma", "property": "electric field gradients and quadrupole couplings", "method": {"name": "r²SCAN", "program": "dft", "known_error": "In our tests on 74 crystals, 83 quadrupole couplings of various elements lay typically 10% from the measured ones, and within 25% four times in five, though small ones can be far off."}, "notes": ["The gradients are for atoms at rest. Vzz is the tensor's principal value of largest size. A coupling is the size of eQVzz/h, for the isotope's tabulated quadrupole moment Q (Stone, IAEA, INDC(NDS)-0833, 2021). A site's number counts its element's sites in the structure's order.", "The remaining notes are on the crystal's structure and ground state.", "The gap in r²SCAN is typically 20 to 30% too narrow, by our tests."], "structure": {"cell": {"a": 7.511, "b": 7.547, "c": 10.607}, "sites": [["Y", "4a", 0, 0, 0], ["Mg", "4c", 0.25, 0.25, 0.25], ["Al", "4e", 0, 0.25, 0.6297], ["S", "8h", 0, 0.0063, 0.2549], ["S", "8i", 0.2427, 0.25, 0.4975]], "relaxed_in": "r²SCAN", "starting_structure": "a calculated one from the Alexandria database"}, "values": {"sites": {"Y": {"Vzz_1e21_V_per_m2": 3.45, "asymmetry": 0.05}, "Mg": {"Vzz_1e21_V_per_m2": 0.53, "asymmetry": 0.01, "isotope": "25Mg", "quadrupole_coupling_size_MHz": 2.55, "highest_NQR_line_MHz": 0.765}, "Al": {"Vzz_1e21_V_per_m2": -0.74, "asymmetry": 0.74, "Vzz_axis": "along b", "isotope": "27Al", "quadrupole_coupling_size_MHz": 2.61, "highest_NQR_line_MHz": 0.722}, "S1": {"Vzz_1e21_V_per_m2": 8.83, "asymmetry": 0.24, "isotope": "33S", "quadrupole_coupling_size_MHz": 14.8, "highest_NQR_line_MHz": 7.48}, "S2": {"Vzz_1e21_V_per_m2": 7.97, "asymmetry": 0.21, "isotope": "33S", "quadrupole_coupling_size_MHz": 13.4, "highest_NQR_line_MHz": 6.73}}}, "ground_state": {"method": "r²SCAN", "program": "dft", "energy_above_hull_meV_per_atom": 63, "magnetic_order": "none"}, "notes_on_the_results": {"notes": ["By Löwdin's projections, Al's p orbital along the axis of Vzz holds 0.53 electrons, and the two across it 0.50 each on average. These counts move charge from anions to cations, so they compare only between sites with like neighbours, and to about 0.03 electron. In our tests an imbalance of under 0.2 electron followed the gradient poorly."]}, "run_times": {"this_property": ["r²SCAN single point with electric field gradients (14 atoms, 5×5×5 k-mesh): 12 s on 4 vCPUs (AMD EPYC).", "r²SCAN single point (14 atoms, 5×5×5 k-mesh): 16 s on 4 vCPUs (AMD EPYC).", "Together these used 1.9 vCPU-minutes."]}}